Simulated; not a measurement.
{"defect": "a vacancy of O", "place": "3.2 Å from the electrode's outer plane at interface 1, in the amorphous Al₂O₃", "stack": "amorphous Al₂O₃ between Pt(111) electrodes", "series": ["A vacancy of O, in a stack of amorphous Al₂O₃ between Pt(111) electrodes, by its depth"], "model": "The clean cell has 220 atoms and an area of 101 Å², with sides of 10.0 and 10.0 Å. It repeats the electrode and the oxide with no vacuum, so it's a shorted capacitor with two interfaces, whose outer planes of metal are 18.4 Å apart. The electrode is 5 atomic planes of fcc Pt(111). It has r²SCAN's lattice. The oxide has its exact formula, with no further oxygen for the electrode. So thin a glass lies partly in layers along the electrodes. In r²SCAN this glass's bands lie about 0.5 eV lower in its middle than near its faces, which a charged defect feels, and which the given edges average out. The learned potential PET-MAD melted the oxide and cooled it over 19 ps to its bulk's density, with springs that kept the electrode whole and the layers from mixing. r²SCAN took the lowest of 3 such stacks, tried 14 local disturbances on it (none of the last round lowered it by over 0.06 eV), and relaxed its atoms and period. It is one model, and a real interface has many structures. A barrier comes from a straight line through the oxide's inner potentials, extended towards the metal, though in a glass they can bend. ", "method": "Plane-wave PAW DFT, with waves that fade out about a cutoff of 510 eV and end at 561, a shifted 2×2×1 k-mesh and 0.2 eV of Gaussian smearing, extrapolated to none. The meta-GGA r²SCAN relaxed all the atoms. The screened hybrid HSE06, the meta-GGA LAK and the GGA PBEsol are single points on its structures. Each functional's last run had a search for lower electronic states, and a free spin unless a note says otherwise. A hybrid gives the oxide the widest gap of these, and is the least suited to the metal. The learned potential PET-MAD relaxed 13 starts at this site. r²SCAN relaxed 2 of the resulting forms. Before r²SCAN's lowest form was chosen, another learned potential relaxed 64 distortions of the best so far, which gave no new form to try. The lattice is the clean stack's. Every formation energy includes r²SCAN's step to a 4×4×1 mesh, which is −0.01 eV. The oxide's band edges are its bulk's in the same functional, lined up by the potential at its inner atoms. A glass's lie in the tails of its bands. The cell is neutral, so any charge on the defect comes from the electrodes, whose Fermi level sets it. Every value is for this cell's 9.9 × 10¹³ defects per cm², with no correction to a lone defect. Inside the oxide that density favours smaller charges, lowers a positive defect's levels and raises a negative one's. No value has vibrations or temperature.", "known_errors": "Against 10 measured barriers for electrons, in stacks with stoichiometric interfaces, HSE06 was 1.34 eV off on average (42% of their size), mostly too low. That failed our check, as it did no better between like cases than predicting no change. Against 8 measured barriers for electrons, in stacks with oxidised interfaces, HSE06 was 0.80 eV off on average (25% of their size), mostly too low. That failed our check, as it did no better between like cases than predicting no change. A defect's shift of the barrier had the measured sign in 9 of 9 cases in HSE06, as a median over sites, though 7 of those medians were under 0.1 eV. No formation energy or size of a shift was checked. Where this model's barriers differ from a real gate's, a defect inside the oxide can take another charge there, and its energy differs by about its charge times that. In r²SCAN, doubling the cell's area (at one k-point) lowered the formation energies of charged defects inside the oxide by 0.07 to 0.21 eV in HfO₂ (four cases, averaging 3.5% of their mean size) and by 0.4 to 0.5 eV in SiO₂ (three, 23%). It moved two in amorphous Al₂O₃ by −0.1 and +0.7 eV, the second of which had rebuilt the small cell's glass, and two at an interface by up to 0.06 eV. A harder search, from other random starts, agreed within 0.02 eV in 22 of 23 sampled cases, and lowered one O vacancy in a glass by 1.4 eV (23%). Both used only PET-MAD. Further starts from another learned potential lowered 5 of 50 cases by over 0.1 eV, by a median of 0.4 eV (19%) and up to 4.8, and the method says whether this case had those. No search annealed, so a lower form can still be missed, above all in a glass.", "notes": ["In every relaxation with r²SCAN the vacancy hopped or its surroundings rebonded, so those values are of what it became. The place, bonds and peaks given are the first site's, and it may now lie several Å from there.", "In r²SCAN the bonding also changed over 5 Å from the defect (Al131–O201, Al150–O184, Al190–O193 and Al84–O201), which is particular to this model, and the bands' shifts include that dipole.", "With a free spin HSE06 makes a false magnet of this electrode (0.50 μB on its average atom), so its values here have no spin.", "With a free spin LAK makes a false magnet of this electrode (0.47 μB on its average atom), so its values here have no spin."], "conventions": "A formation energy exchanges atoms with O₂ molecules. Edges and peaks count from the Fermi level, and the near atoms' places from the defect, with z rising through the oxide from interface 1 to 2. The barrier runs from the Fermi level to the oxide's conduction edge. The bands' shift fades towards a far electrode because the two are shorted. A peak is one in the density of Kohn–Sham states on the oxide's atoms near the defect, between −5 and +2.8 eV, and isn't a charge transition level. An orbital of both spins that lay wholly on those atoms would count as two states. The energy of moving this site's O atom elsewhere is the vacancy's formation energy plus that of the O in its new place, in a separate cell with r²SCAN's structure, so the two don't interact. A negative scavenging energy means that the electrode's interior would take it. An O that is added at the interface often takes another's site and pushes that one along it or into the oxide, so its energy depends on this model's structure.", "the_site_in_the_clean_stack_in_r²SCAN": [{"atom": "O153", "bonds_angstrom": ["Al 1.77", "Al 1.81", "Al 1.83"], "bader_charge": -1.72}], "formation_energy_eV": {"HSE06": 2.52, "LAK": 3.16, "r²SCAN": 2.94, "PBEsol": 2.66}, "scavenging_energies_eV": {"between the electrode's inner atoms": {"HSE06": 3.36, "LAK": 4.04, "r²SCAN": 3.82, "PBEsol": 3.73}}, "moving_its_O_to_the_nearer_interface_eV": {"HSE06": 1.71, "LAK": 2.24, "r²SCAN": 1.95, "PBEsol": 1.69}, "electron_barrier_of_the_clean_interface_eV": {"HSE06": 3.08, "LAK": 2.68, "r²SCAN": 2.67, "PBEsol": 2.15}, "agreement_of_the_functionals": {"formation_energy": "the same sign in all, with a spread of 0.64 eV, or 23% of its mean size"}, "relaxed_structure": {"r²SCAN": {"bonds_angstrom": {"Al152": {"O180": 1.72, "O168": 1.72, "O144": 1.74, "O157": 1.88}, "Al149": {"O151": 1.78, "O175": 1.88, "O118": 1.92, "Pt74": 2.47, "Pt62": 2.5, "Pt73": 2.91}, "Al104": {"O168": 1.74, "O117": 1.81, "O189": 1.93, "O118": 1.94, "O87": 1.97}}, "distances_across_the_vacancy_angstrom": {"Al152–Al104": {"now": 3.16, "clean": 2.68}, "Al152–Al149": {"now": 4.51, "clean": 2.97}, "Al149–Al104": {"now": 3.14, "clean": 3.1}}, "new_bonds_between_host_atoms_angstrom": {"Pt62–Al149": 2.5, "Pt73–Al149": 2.91, "Pt74–Al149": 2.47, "Al96–O151": 2.09, "Al104–O118": 1.94, "Al104–O189": 1.93, "O113–Al200": 1.88, "Al131–O201": 2.13, "Al137–O180": 2.06, "Al150–O184": 2.2, "Al152–O157": 1.88, "Al190–O193": 2.28}, "broken_bonds_angstrom": {"Pt73–O151": 2.72, "Al84–O201": 2.5, "Al104–O113": 3.53, "Al143–O168": 3.35, "Al146–O158": 2.99, "Al146–O213": 3.07, "Al149–O189": 2.94, "O157–Al200": 2.31, "O180–Al217": 3.83}, "largest_move_of_a_host_atom_angstrom": {"within 5 Å": 1.62, "beyond": 0.52}, "near_atoms_angstrom": {"O168": [0.59, -0.57, 1.34], "Al104": [0.26, 1.13, 1.15], "O118": [-0.25, 2.27, -0.33], "Al152": [-0.47, -1.93, 1.45], "O189": [-1.61, 1.0, 1.59], "O87": [1.97, 1.5, 0.25], "Al149": [-1.66, 1.43, -1.31], "O151": [-2.76, 0.2, -0.64], "O144": [-0.36, -3.08, 0.15], "Al107": [1.5, 2.49, -1.13], "Pt62": [-0.34, 0.5, -3.21], "O92": [2.07, -2.48, 0.69], "Al200": [2.03, -1.44, 2.17], "O117": [0.84, 1.81, 2.73], "O180": [-1.47, -1.59, 2.81], "Al96": [-3.29, 1.54, 0.88], "Al76": [-1.54, -3.23, -1.13], "O175": [-2.61, 2.77, -0.41], "O157": [0.5, -3.13, 2.52], "Pt73": [-3.04, -0.16, -3.32], "Pt74": [-2.26, 2.5, -3.45]}}}, "electrons": {"HSE06": {"oxide_edges_nearest_the_defect_in_the_clean_stack_eV": {"valence": -2.41, "conduction": 3.03}, "those_edges_as_the_layer_of_defects_shifts_them_eV": {"valence": -2.55, "conduction": 2.89}, "peaks_that_it_adds_in_that_gap": "none found", "bader_electrons_gained_by_the_electrode": 1.23, "bader_charges": {"Al152": 2.56, "Al149": 2.46, "Al104": 2.58}, "their_changes_from_the_clean_stack": {"Al152": -0.01, "Al149": -0.11, "Al104": 0.0}, "shift_of_the_oxide's_bands_eV_by_distance_from_that_interface": {"4 Å": -0.15, "7 Å": -0.06, "10 Å": 0.21, "12 Å": 0.27, "15 Å": 0.16}}, "LAK": {"oxide_edges_nearest_the_defect_in_the_clean_stack_eV": {"valence": -1.85, "conduction": 2.63}, "those_edges_as_the_layer_of_defects_shifts_them_eV": {"valence": -2.0, "conduction": 2.48}, "peaks_that_it_adds_in_that_gap": "none found", "bader_electrons_gained_by_the_electrode": 1.29, "bader_charges": {"Al152": 2.57, "Al149": 2.48, "Al104": 2.6}, "their_changes_from_the_clean_stack": {"Al152": -0.01, "Al149": -0.1, "Al104": 0.0}, "shift_of_the_oxide's_bands_eV_by_distance_from_that_interface": {"4 Å": -0.16, "7 Å": -0.06, "10 Å": 0.21, "12 Å": 0.26, "15 Å": 0.15}}, "r²SCAN": {"oxide_edges_nearest_the_defect_in_the_clean_stack_eV": {"valence": -1.75, "conduction": 2.62}, "those_edges_as_the_layer_of_defects_shifts_them_eV": {"valence": -1.9, "conduction": 2.47}, "peaks_that_it_adds_in_that_gap": "none found", "bader_electrons_gained_by_the_electrode": 1.25, "bader_charges": {"Al152": 2.56, "Al149": 2.48, "Al104": 2.59}, "their_changes_from_the_clean_stack": {"Al152": -0.01, "Al149": -0.1, "Al104": 0.0}, "spin_on_the_near_atoms_muB": 0.0, "shift_of_the_oxide's_bands_eV_by_distance_from_that_interface": {"4 Å": -0.16, "7 Å": -0.06, "10 Å": 0.21, "12 Å": 0.25, "15 Å": 0.15}}, "PBEsol": {"oxide_edges_nearest_the_defect_in_the_clean_stack_eV": {"valence": -1.51, "conduction": 2.11}, "those_edges_as_the_layer_of_defects_shifts_them_eV": {"valence": -1.64, "conduction": 1.98}, "peaks_that_it_adds_in_that_gap": "none found", "bader_electrons_gained_by_the_electrode": 1.17, "bader_charges": {"Al152": 2.51, "Al149": 2.39, "Al104": 2.53}, "their_changes_from_the_clean_stack": {"Al152": -0.01, "Al149": -0.12, "Al104": 0.0}, "spin_on_the_near_atoms_muB": 0.0, "shift_of_the_oxide's_bands_eV_by_distance_from_that_interface": {"4 Å": -0.14, "7 Å": -0.05, "10 Å": 0.2, "12 Å": 0.25, "15 Å": 0.14}}}, "run_times": ["search of the defect's forms with the learned potential PET-MAD, 3 runs (219 to 221 atoms): 181 to 412 s each on 16 vCPUs (AMD EPYC).", "relaxation with r²SCAN, 17 runs (219 to 221 atoms): 62 to 312 s each on 16 vCPUs (AMD EPYC, Intel Xeon, Intel Xeon 6975P-C).", "single point with r²SCAN, 4 runs (219 to 221 atoms): 890 to 1,507 s each on 16 vCPUs (AMD EPYC, Intel Xeon, Intel Xeon 6975P-C).", "relaxations with a learned potential, and not DFT, 3 runs (219 to 221 atoms): 7 to 12 s each on one shared H100.", "single point with r²SCAN, 4 runs (219 to 221 atoms): 94 to 277 s each on 32 vCPUs (AMD EPYC, AMD EPYC 9755).", "single point with HSE06, 2 runs (220 atoms): 48 to 254 s each on one H200.", "single point with HSE06, 2 runs (219 to 221 atoms): 1,484 to 2,795 s each on 32 vCPUs (AMD EPYC, AMD EPYC 9755).", "single point with LAK, 5 runs (219 to 221 atoms): 263 to 2,318 s each on 16 vCPUs (AMD EPYC, Intel Xeon, Intel Xeon 6975P-C).", "single point with PBEsol, 4 runs (219 to 221 atoms): 313 to 1,290 s each on 16 vCPUs (AMD EPYC, AMD EPYC 9755, Intel Xeon 6975P-C).", "survey of an interstitial's places with the learned potential PET-MAD, 2 runs (221 atoms): 98 to 102 s each on 16 vCPUs (AMD EPYC).", "single point with HSE06 (221 atoms): 46 s on one H100.", "relaxation with r²SCAN, 3 runs (221 atoms): 12 to 14 s each on one H100."]}